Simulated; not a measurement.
{"formula": "Cu2O", "space_group": "Pn-3m", "property": "a dopant's or impurity's charge states, levels and formation energy", "of": {"defect": "N on O's site"}, "series": ["Guests on O's site in Cu2O (Pn-3m)", "N on O's site in different crystals"], "results": {"r²SCAN": {"method": {"name": "r²SCAN supercell at one k-point, searched from several starting structures in PBEsol, corrected for its size, and set against HSE06's band edges, with the energies of the states that are stable or nearly so from a larger supercell of 120 atoms", "program": "VASP 6.6.1 for the supercells and the alignment of the band edges, and our DFT code for the host's permittivities, gap in HSE06 and competing phases, with our own scripts for the search, the relaxations and the size correction", "known_error": "As it's run here, 23 levels of single acceptors were 0.20 eV from measured ones on average, or 48% of their mean depth, and mostly too deep. It gave no value for 1 more, which may be the harder ones. The tests of the method as it's run here weren't blind: the calculation, and our rules for which values count, were refined after results on those cases had been seen, though nothing was fitted to them. With earlier builds and no larger supercell, a blind test missed our pass mark on 15 acceptors, whose depths were 0.20 eV from measured ones on average (75% of the mean depth), and mostly too large. Formation energies were checked only for 8 interstitial 3d metals in Si, and were 0.43 eV (16%) from measured ones on average, and mostly too low.", "formation_energies": "They are VASP's, all shifted by under 0.01 eV, which is our DFT code's difference from it on single points at a charge of −1, each with its own elements. That is because VASP's PAW files here are lighter."}, "values": {"host_band_gap_in_HSE06_eV": 2.03, "stable_charges": [1, -1], "further_charges_may_be_stable": true, "transition_levels": [{"charges": "+1/-1", "above_valence_band_eV": null, "below_conduction_band_eV": null}], "formation_energy_with_fermi_level_at_valence_band_top_eV": {"+1": null, "0": 2.98, "-1": 3.22}, "formation_energy_with_fermi_level_in_mid_gap_eV": 2.21, "growth_for_these_energies": {"favours_the_defect": "most", "chemical_potentials_from_elements_at_0_K_eV": {"N": -1.03, "O": -1.57}, "in_equilibrium_with": ["the phases into which the crystal would decompose, in its place", "elemental Cu", "N₂ gas at 1000 K and 1 bar", "solid CuO from the Materials Project"]}, "unpaired_electrons": {"+1": 2, "-1": 0}}, "bader_charges": {"method": "Bader's partition of r²SCAN's density in our DFT code, on VASP's structures and spins, in units of e. They are usually much smaller than formal charges.", "by_the_cell's_charge": {"+1": {"guest": -1.2, "atom_that_it_replaces": -1.15, "nearest_neighbours": [{"element": "Cu", "count": 4, "mean_charge": 0.59, "in_the_perfect_crystal": 0.57}]}, "−1": {"guest": -1.25, "atom_that_it_replaces": -1.15, "nearest_neighbours": [{"element": "Cu", "count": 4, "mean_charge": 0.5, "in_the_perfect_crystal": 0.57}]}}}, "second_code": {"method": "Our DFT code repeated the stable states in r²SCAN as single points on VASP's structures and spins, with its own PAW files and its own energies of the elements. It then searched each for a lower electronic state, with the spin free and the atoms held. The structures, the band edges, any change in a larger supercell and any hydrogen-like estimate are taken from the first calculation, so those aren't checked.", "formation_energy_from_the_elements_in_mid_gap": {"VASP_eV": 2.75, "dft_eV": 2.75, "difference_as_percent": 0.1}, "search_by_charge": {"+1": "It found no state more than 0.05 eV lower.", "−1": "It found no state more than 0.05 eV lower."}}}, "HSE06": {"method": {"name": "HSE06 supercell at one k-point, with the atoms relaxed from where r²SCAN left them after a search in PBEsol, and corrected for its size, with r²SCAN's changes of energy in a larger supercell of 120 atoms", "program": "Our DFT code, after the semilocal runs in VASP 6.6.1, with our own scripts for the search, the relaxations and the size correction", "known_error": "As it's run here, 22 levels of single acceptors were 0.12 eV from measured ones on average, or 29% of their mean depth. It gave no value for 2 more, which may be the harder ones. The tests of the method as it's run here weren't blind: the calculation, and our rules for which values count, were refined after results on those cases had been seen, though nothing was fitted to them."}, "values": {"host_band_gap_eV": 2.03, "stable_charges": [1, 0, -1], "transition_levels": [{"charges": "+1/0", "above_valence_band_eV": 0.18, "below_conduction_band_eV": 1.86}, {"charges": "0/-1", "above_valence_band_eV": 0.6, "below_conduction_band_eV": 1.43}], "capture_of_a_carrier": {"charge_before": 0, "captures": "electron", "zero_phonon_line_eV": 1.43, "relaxation_energy_eV": 0.04, "mean_phonon_energy_meV": null, "huang_rhys_factor": null, "classical_barrier_to_nonradiative_capture_eV": null, "emission_peak_if_radiative_eV": 1.38, "emission_width_at_300_K_eV": 0.11}}}, "DD-RSH-CAM": {"method": {"name": "DD-RSH-CAM supercell at one k-point, with the atoms relaxed from where r²SCAN left them after a search in PBEsol, and corrected for its size, with r²SCAN's changes of energy in a larger supercell of 120 atoms", "program": "Our DFT code, after the semilocal runs in VASP 6.6.1, with our own scripts for the search, the relaxations and the size correction", "known_error": "As it's run here, 20 levels of single acceptors were 0.53 eV from measured ones on average, or 122% of their mean depth, and mostly too deep. We count that as a miss. It gave no value for 4 more, which may be the harder ones. The tests of the method as it's run here weren't blind: the calculation, and our rules for which values count, were refined after results on those cases had been seen, though nothing was fitted to them."}, "values": {"host_band_gap_eV": 2.34, "stable_charges": null, "transition_levels": [{"charges": "+1/0", "above_valence_band_eV": null, "below_conduction_band_eV": null}, {"charges": "0/-1", "above_valence_band_eV": null, "below_conduction_band_eV": null}]}}}, "agreement": "The functionals r²SCAN and HSE06 agree that this defect can turn positive (a donor level) or negative (an acceptor level), but not on its charges: in r²SCAN it is stable at a charge of +1 and −1; in HSE06 at +1, 0 and −1. A level counts here however deep it is, and needn't dope the crystal. Further charges may be stable in r²SCAN. The defect has no settled list of charges in DD-RSH-CAM. No level has a value in two of them. Levels that aren't settled in r²SCAN and DD-RSH-CAM are left out of this comparison, and may differ more. These results aren't independent: the hybrids start from r²SCAN's structures and spins, or from each other's, and try no other charge, and r²SCAN takes HSE06's band edges.", "formation_energy_from_the_elements_in_mid_gap": {"about": "The guest comes from its element at 0 K, and any atom that it replaces returns to its own, so no compound limits their chemical potentials. The Fermi level is in the middle of HSE06's gap, and each method has its own lowest charge there. The elements have r²SCAN's structures and magnetic orders in each method, but for weak moments and moves worth under 0.05 eV, and any change that r²SCAN found in a larger supercell is added in each. Unless it's noted otherwise, the r²SCAN and rev-vdW-DF2 values are VASP's, shifted by our DFT code's difference from it on single points in r²SCAN. The HSE06 value comes from the same code and supercells as its levels, with no dispersion forces. The rev-vdW-DF2 value comes from single points in VASP on r²SCAN's structures and spins, at each charge within 0.5 eV of the lowest in r²SCAN. HSE06's and rev-vdW-DF2's formation energies haven't been checked against measurements.", "r²SCAN": {"program": "VASP, shifted towards our DFT code", "charge": -1, "energy_eV": 2.75}, "HSE06": {"program": "our DFT code", "charge": -1, "energy_eV": 2.84, "by_charge_with_fermi_level_at_valence_band_top_eV": {"+1": 3.07, "0": 3.25, "−1": 3.85}}, "rev-vdW-DF2": {"program": "VASP, shifted towards our DFT code", "charge": -1, "energy_eV": 2.61}, "agreement": {"on_the_sign": "they agree", "spread_eV": 0.23, "spread_as_percent_of_the_mean_size": 8}}, "explaining_quantities": {"about": "These are for the first supercell, and the charges that came out stable, except those whose energy is only an estimate. Each functional relaxes from the last one's structure, and stops once it's predicted to gain under 8 meV more (16 in r²SCAN, after its first step), so distances may be a few hundredths of an Å off its own minimum, or still the last one's. One k-point can split bonds that should be equal, by as much as 6% for a soft centre in a narrow gap, and so a splitting of that size doesn't show a real distortion. A guest's move off its site may be false too. Orbitals are Kohn–Sham ones at the supercell's one k-point, which misses the band edges, and count from that functional's own valence-band top with no correction for the cell's charge, so they aren't transition levels. The nearest atoms needn't all be bonded.", "host_band_edges_on_r²SCAN's_structure_with_the_mean_potentials_aligned": {"r²SCAN": {"valence_band_top_eV": 0.0, "conduction_band_bottom_eV": 0.79}, "HSE06": {"valence_band_top_eV": -0.82, "conduction_band_bottom_eV": 1.21}}, "host_static_permittivity_in_r²SCAN_principal_values": [9.2, 9.2, 9.2], "r²SCAN": {"moments_and_shares": "within VASP's atomic spheres", "nearest_atoms_of_the_replaced_atom_Å": {"Cu": [1.84, 1.84, 1.84, 1.84]}, "by_charge": {"+1": {"is_settled": false, "nearest_atoms_Å": {"Cu": [1.8, 1.8, 1.8, 1.8]}, "guest_off_its_site_Å": 0.04, "largest_move_of_a_host_atom_Å": 0.06, "the_cell's_moment_μB": 2, "moment_on_the_guest_μB": 0.12, "highest_filled_orbital": {"eV": -0.14, "percent_on_the_guest": 2}, "lowest_empty_orbital": {"eV": -0.1, "percent_on_the_guest": 6}}, "-1": {"no_atom_moved_in_this_functional": true, "nearest_atoms_Å": {"Cu": [1.8, 1.8, 1.8, 1.81]}, "guest_off_its_site_Å": 0.01, "largest_move_of_a_host_atom_Å": 0.04, "the_cell's_moment_μB": 0, "highest_filled_orbital": {"eV": 0.12, "percent_on_the_guest": 5}, "lowest_empty_orbital": {"eV": 1.27, "percent_on_the_guest": 1}}}}, "HSE06": {"moments_and_shares": "Hirshfeld's and Voronoi's, in our DFT code", "nearest_atoms_of_the_replaced_atom_Å": {"Cu": [1.84, 1.84, 1.84, 1.84]}, "by_charge": {"+1": {"nearest_atoms_Å": {"Cu": [1.8, 1.8, 1.8, 1.8]}, "guest_off_its_site_Å": 0.04, "largest_move_of_a_host_atom_Å": 0.07, "the_cell's_moment_μB": 2, "moment_on_the_guest_μB": 0.21, "highest_filled_orbital": {"eV": -0.18, "percent_on_the_guest": 5}, "lowest_empty_orbital": {"eV": 0.48, "percent_on_the_guest": 9}}, "0": {"nearest_atoms_Å": {"Cu": [1.8, 1.8, 1.8, 1.8]}, "guest_off_its_site_Å": 0.05, "largest_move_of_a_host_atom_Å": 0.09, "the_cell's_moment_μB": 1, "moment_on_the_guest_μB": 0.14, "highest_filled_orbital": {"eV": -0.07, "percent_on_the_guest": 8}, "lowest_empty_orbital": {"eV": 0.69, "percent_on_the_guest": 11}}, "-1": {"nearest_atoms_Å": {"Cu": [1.81, 1.81, 1.81, 1.81]}, "guest_off_its_site_Å": 0.01, "largest_move_of_a_host_atom_Å": 0.04, "the_cell's_moment_μB": 0, "highest_filled_orbital": {"eV": 0.21, "percent_on_the_guest": 10}, "lowest_empty_orbital": {"eV": 2.54, "percent_on_the_guest": 1}}}}, "DD-RSH-CAM": {"moments_and_shares": "Hirshfeld's and Voronoi's, in our DFT code", "nearest_atoms_of_the_replaced_atom_Å": {"Cu": [1.84, 1.84, 1.84, 1.84]}, "by_charge": {"+1": {"is_settled": false, "nearest_atoms_Å": {"Cu": [1.82, 1.82, 1.83, 1.84]}, "guest_off_its_site_Å": 0.02, "largest_move_of_a_host_atom_Å": 0.08, "the_cell's_moment_μB": 2, "moment_on_the_guest_μB": -0.1, "highest_filled_orbital": {"eV": 0.87, "percent_on_the_guest": 3}, "lowest_empty_orbital": {"eV": 2.34, "percent_on_the_guest": 1}}, "0": {"is_settled": false, "nearest_atoms_Å": {"Cu": [1.81, 1.82, 1.83, 1.83]}, "guest_off_its_site_Å": 0.02, "largest_move_of_a_host_atom_Å": 0.09, "the_cell's_moment_μB": 1, "moment_on_the_guest_μB": -0.04, "highest_filled_orbital": {"eV": 0.64, "percent_on_the_guest": 8}, "lowest_empty_orbital": {"eV": 2.3, "percent_on_the_guest": 2}}, "-1": {"is_settled": false, "nearest_atoms_Å": {"Cu": [1.82, 1.81, 1.82, 1.82]}, "guest_off_its_site_Å": 0.01, "largest_move_of_a_host_atom_Å": 0.04, "the_cell's_moment_μB": 0, "highest_filled_orbital": {"eV": 0.34, "percent_on_the_guest": 12}, "lowest_empty_orbital": {"eV": 2.93, "percent_on_the_guest": 1}}}}}, "structure": {"host": {"relaxed_in": "r²SCAN", "relaxed_by": "our DFT code", "origin_choice": 2, "cell": {"a": 4.247}, "sites": [["Cu", "4b", 0, 0, 0], ["O", "2a", 0.25, 0.25, 0.25]], "starting_structure": "a measured one from the Crystallography Open Database"}, "defect_in_r²SCAN": {"supercell_vectors_Å": [[0.0, -4.247, -8.493], [-8.493, 0.0, 4.247], [-4.247, 8.493, 0.0]], "the_16_nearest_atoms_from_the_guest_by_charge_Å": {"+1, not settled": [["Cu", -1.02, 1.04, 1.05], ["Cu", 1.05, 1.04, -1.03], ["Cu", -1.01, -1.06, -1.05], ["Cu", 1.04, -1.03, 1.04], ["Cu", -3.14, 1.04, -1.07], ["Cu", -1.0, 1.04, -3.17], ["Cu", -1.01, -1.09, 3.16], ["Cu", -3.15, -1.08, 1.04], ["Cu", -1.01, 3.17, -1.07], ["Cu", 1.09, 1.03, 3.16], ["Cu", 3.19, -1.07, -1.06], ["Cu", 1.09, -1.08, -3.18], ["Cu", 3.2, 1.06, 1.06], ["Cu", -1.03, -3.21, 1.06], ["Cu", 1.1, 3.2, 1.06], ["Cu", 1.11, -3.22, -1.07]], "-1": [["Cu", 1.04, 1.04, -1.04], ["Cu", 1.03, -1.05, 1.04], ["Cu", -1.05, 1.04, 1.04], ["Cu", -1.05, -1.03, -1.04], ["Cu", 3.16, -1.06, -1.07], ["Cu", 1.05, 1.07, 3.18], ["Cu", 1.05, -3.18, -1.06], ["Cu", 1.06, 3.18, 1.06], ["Cu", 1.04, -1.07, -3.18], ["Cu", -1.08, 3.17, -1.06], ["Cu", 3.18, 1.07, 1.06], ["Cu", -1.08, -1.07, 3.18], ["Cu", -1.07, -3.18, 1.07], ["Cu", -1.08, 1.06, -3.19], ["Cu", -3.2, -1.06, 1.06], ["Cu", -3.2, 1.06, -1.07]]}}}, "notes": {"on all the methods": ["Charges from +1 to −1 were calculated, in a supercell of 54 atoms whose images lie 9.5 Å apart. There, at one mean-value k-point, away from Γ, VASP relaxed 30 defect structures with PBEsol, and then, with r²SCAN, the best at each charge that the defect held. A relaxation stops, often at its first step in the second functional, once it is predicted to gain under 4 meV more in the first or 8 meV in the second (16 after its first step), and that gain is counted. One that runs out of steps may have up to 50 meV left. The size correction (after Kumagai and Oba) uses a static permittivity of 9.2. Of the structures in PBEsol, 20 began from random distortions, at charges of +1, 0 and −1. Where PBEsol left other forms near the best there, the lowest few were relaxed in r²SCAN too. That stage found no clearly lower state that is counted.", "Only the nearest neighbours are listed, so longer bonds may be left out.", "Every value leaves out spin–orbit coupling, which in r²SCAN narrows the host's gap by 0.09 eV (11%).", "The host was relaxed with its symmetry kept. On a coarser k-mesh that both codes took, VASP's gap with the supercell's PAW files differs from our DFT code's in HSE06 by +0.007 eV (+0.4%), and in DD-RSH-CAM by +0.018 eV (+0.8%).", "DD-RSH-CAM's share of exact exchange comes from the electronic permittivity in r²SCAN, and wasn't made self-consistent. Fitted to the screening in the random-phase approximation on r²SCAN's bands, its inverse range is 1.37 Å⁻¹.", "The search can still miss a lower structure. In 91 settled defects of a random sample, twelve further random starting structures at each charge that they held lowered the least energy at some Fermi level by over 0.1 eV in 11, in r²SCAN's first supercell. The median of those falls was 0.4 eV (17% of the gap), and the largest 1.9 eV. Counting unstable charges too, 27 of 424 states fell by over 0.1 eV. This record's values include no such further random structures.", "To scale any error here, 0.1 eV is 4.9% of this crystal's gap in HSE06. The tests and other runs of ours that the methods' notes cite mostly used earlier builds of the programs."], "on r²SCAN": ["Aligned by the mean electrostatic potential, HSE06's valence-band top lies 0.82 eV below r²SCAN's, and its conduction-band bottom 0.42 eV above r²SCAN's, whose gap is 0.79 eV with the supercell's settings. Unless it is said below, a deep level stays put while those edges move, so its depth changes by that edge's shift.", "With r²SCAN, VASP also relaxed the states that are stable or nearly so in a larger supercell, of 120 atoms whose images lie 12.7 Å apart, and corrected them likewise. That changed their energies by −0.11 eV at +1, +0.04 eV at 0 and 0.00 eV at −1. The results include those changes, while the structures and the relaxation that follows a capture are the first cell's. Any other charge takes the change of the nearest one that was repeated. Counting from the valence-band top, the first cell alone gave (+1/−1) at 0.43 eV. Not all of that is settled.", "At a charge of +1 the hole has a wide orbital made of the band's own states, so that hole's energy is counted from the valence-band top, and moves with it from r²SCAN to HSE06. It isn't clear whether one of its orbitals shifts with a band edge from r²SCAN to HSE06, which leaves its donor level (between 1.55 and 2.03 eV below the conduction-band bottom) unsettled.", "At a charge of −1, it has 4 Cu at 1.80 Å, where O had 4 Cu at 1.84 Å. At a charge of +1, with two unpaired electrons, it has 4 Cu at 1.80 Å, where O had 4 Cu at 1.84 Å.", "These energies put the crystal 34 meV per atom above its competing phases of other formulas, so it is taken as level with them, which narrows the chemical potentials' range or fixes them.", "The following capture's numbers are only for information, and aren't settled, since a carrier has a wide orbital, which so small a cell confines. At a charge of 0 the defect can capture an electron from the conduction-band bottom, which frees 1.79 eV. The atoms then move, by 1.0 amu^½ Å in mass-weighted distance. Any error in HSE06's gap passes into these energies. This capture is at the level (0/−1), 0.25 eV above the valence-band top and 1.79 eV below the conduction-band bottom. That isn't among the levels above, since the state at a charge of 0 misses being stable by 0.24 eV where it comes nearest. In that state, with one unpaired electron and 50% of the atoms' spin on seven Cu and one N, it has 4 Cu at 1.80 Å, where O had 4 Cu at 1.84 Å.", "These numbers aren't settled, and are only for information. With the Fermi level at the valence-band top, the formation energy came out at 2.25 eV at a charge of +1. Counted from the valence-band top, the runs put the level (+1/−1) at 0.48 eV.", "N₂ and O₂ are taken as no richer than at 1000 K and 1 bar, and all else is at 0 K.", "The chemical potentials rest on energies at 0 K in r²SCAN, by our DFT code, of the elements, the host and any competing phases, each relaxed within its symmetry and searched for lower magnetic states in small cells. Those phases were picked from lists of known and predicted crystals by earlier calculations and learned potentials' estimates, so one may have been missed. Unmeasured cells that seem to be only the host with a little of the guest weren't counted.", "Between the charges +1 and −1 this N's Bader charge changes by only 0.05 e, so the carriers that make that difference probably lie mostly on the host's atoms."], "on HSE06": ["Our DFT code then relaxed the perfect cell and three of the defect's structures in HSE06, on the same lattice. The perfect cell's atoms moved by up to 0.01 Å, which gained 0.01 eV, and the defect's structures were given the same moves beforehand. The valence-band top is the perfect cell's highest level, moved by HSE06's step from its k-point to the true top, and the gap of 2.0 eV is HSE06's by our DFT code.", "At each structure's end our DFT code searched for a lower electronic state, with the net spin free. The atoms were held in that search, so it can miss a state that is lower only once they have moved. For the states that count it found none more than 0.03 eV lower.", "With r²SCAN, VASP also relaxed the states that are stable or nearly so in a larger supercell, of 120 atoms whose images lie 12.7 Å apart, and corrected them likewise. That changed their energies by −0.11 eV at +1, +0.04 eV at 0 and 0.00 eV at −1. HSE06 wasn't run in that cell, and its energies at those charges are given the same changes. Any other charge takes the change of the nearest one that was repeated.", "As the Fermi level rises through the gap, the defect's charge goes from +1 to 0, then −1. (+1/0) lies 0.18 eV above the valence-band top and 1.86 eV below the conduction-band bottom. (0/−1) lies 0.60 eV above the valence-band top and 1.43 eV below the conduction-band bottom.", "Counting from the valence-band top, the study from r²SCAN's energies, in the same gap, has (+1/−1) at 0.49 eV. Not all of that study's levels are settled.", "At a charge of −1, it has 4 Cu at 1.81 Å, where O had 4 Cu at 1.84 Å. At a charge of 0, with one unpaired electron and 66% of the atoms' spin on five Cu and one N, it has 4 Cu at 1.80 Å, where O had 4 Cu at 1.84 Å. At a charge of +1, with two unpaired electrons and 58% of the atoms' spin on six Cu and one N, it has 4 Cu at 1.80 Å, where O had 4 Cu at 1.84 Å.", "The defect's own relaxation in HSE06 gained 0.02 eV at +1, 0.01 eV at 0 and 0.01 eV at −1.", "At a charge of 0 the defect can capture an electron from the conduction-band bottom, which frees 1.43 eV. The atoms then move, by 1.2 amu^½ Å in mass-weighted distance, and give 0.04 eV to phonons, so the emission peaks at 1.38 eV. They relax too little within the cell for the phonons' energy to be told from noise, but by a classical estimate the band is 0.11 eV wide at half its height at 300 K. As it came, that energy is 42 meV, for a Huang–Rhys factor of 1.0, which is only for information. The two states' parabolas cross 10.9 eV up, which is the classical barrier to capture without light. Any error in HSE06's gap passes into these energies. With so little relaxation the barrier can't be told from noise either. This hybrid's light, as it's calculated here, wasn't checked against measurement."], "on DD-RSH-CAM": ["Our DFT code then relaxed the perfect cell and three of the defect's structures in DD-RSH-CAM, on the same lattice. The perfect cell's atoms moved by up to 0.01 Å, which gained 0.01 eV, and the defect's structures were given the same moves beforehand. The valence-band top is the perfect cell's highest level, moved by DD-RSH-CAM's step from its k-point to the true top, and the gap of 2.3 eV is DD-RSH-CAM's by our DFT code. DD-RSH-CAM's share of exact exchange falls from 100% at short range to 12% at long range, which is the inverse of the crystal's electronic permittivity, and is half way between at 0.3 Å. In our tests DD-RSH-CAM gives Cu₂O its measured gap, but makes those of CuCl, CuBr and CuI 0.5 to 0.8 eV too wide.", "At each structure's end our DFT code searched for a lower electronic state, with the net spin held, since that search didn't finish in the perfect cell. The atoms were held in that search, so it can miss a state that is lower only once they have moved. For the states that count it found none more than 0.03 eV lower.", "With r²SCAN, VASP also relaxed the states that are stable or nearly so in a larger supercell, of 120 atoms whose images lie 12.7 Å apart, and corrected them likewise. That changed their energies by −0.11 eV at +1, +0.04 eV at 0 and 0.00 eV at −1. DD-RSH-CAM wasn't run in that cell, and its energies at those charges are given the same changes. Any other charge takes the change of the nearest one that was repeated.", "As the Fermi level rises through the gap, the defect's charge seems to go from +1 to 0, then −1. (+1/0) isn't settled, and came out 1.44 eV above the valence-band top and 0.90 eV below the conduction-band bottom. (0/−1) isn't settled, and came out 1.62 eV above the valence-band top and 0.72 eV below the conduction-band bottom.", "Counting from the valence-band top, the study from r²SCAN's energies, in HSE06's gap of 2.0 eV, has (+1/−1) at 0.49 eV. That puts (+1/−1) 1.55 eV below HSE06's conduction-band bottom. Not all of that study's levels are settled.", "At a charge of −1, it has 4 Cu at 1.82 Å, where O had 4 Cu at 1.84 Å. At a charge of 0, with one unpaired electron, it has 4 Cu at 1.82 Å, where O had 4 Cu at 1.84 Å. At a charge of +1, with two unpaired electrons, it has 4 Cu at 1.83 Å, where O had 4 Cu at 1.84 Å.", "The defect's own relaxation in DD-RSH-CAM gained 0.11 eV at +1, 0.07 eV at 0 and 0.02 eV at −1.", "The following capture's numbers are only for information, and aren't settled, since its level isn't. At a charge of −1 the defect can capture a hole from the valence-band top, which frees 1.62 eV. The atoms then move, by 1.2 amu^½ Å in mass-weighted distance, and give 0.09 eV to phonons, so the emission peaks at 1.53 eV. They relax too little within the cell for the phonons' energy to be told from noise, but by a classical estimate the band is 0.16 eV wide at half its height at 300 K. As it came, that energy is 48 meV, for a Huang–Rhys factor of 1.9, which is only for information. The two states' parabolas cross 6.5 eV up, which is the classical barrier to capture without light. Any error in DD-RSH-CAM's gap passes into these energies."]}, "run_times": ["HSE06 single point, with a search for lower states, in our DFT code, 2 runs (54 atoms): 446 to 524 s each on 8 vCPUs (Intel Xeon).", "HSE06 relaxation, with a search for lower states, in our DFT code, 4 runs (54 atoms): 206 to 3,163 s each on 8 vCPUs (AMD EPYC, Intel Xeon).", "HSE06 band edges of the host in our DFT code (6 atoms): 7 s on 16 vCPUs (AMD EPYC).", "DD-RSH-CAM single point, with a search for lower states, in our DFT code, 2 runs (54 atoms): 2,372 to 2,464 s each on 8 vCPUs (Intel Xeon).", "DD-RSH-CAM relaxation, with a search for lower states, in our DFT code, 4 runs (54 atoms): 246 to 3,000 s each on 8 vCPUs (AMD EPYC, Intel Xeon).", "DD-RSH-CAM band edges of the host in our DFT code (6 atoms): 8 s on 16 vCPUs (AMD EPYC).", "HSE06 single point of a reference in our DFT code, 2 runs (2 atoms): 6 to 10 s each on 8 vCPUs (AMD EPYC).", "r²SCAN single point, with a search for lower states, in our DFT code, 3 runs (54 atoms): 33 to 273 s each on 8 vCPUs (AMD EPYC, Intel Xeon).", "r²SCAN single point of a reference in our DFT code, 2 runs (2 atoms): 3 to 9 s each on 8 vCPUs (AMD EPYC)."]}